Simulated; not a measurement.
{"formula": "Bi2CoMnO6", "space_group": "C2/c", "property": "surface energy and band edges", "of": {"face": "(0 0 1)", "termination": "half a plane of Co, with O at 0.84 Å beneath it as cut"}, "method": {"name": "r²SCAN+U (U = 2.3 eV on Co and 1.7 eV on Mn) on a slab", "program": "dft"}, "notes": ["The cut leaves half of one plane on each side, and a face that ends in a whole plane can have very different values.", "The cut breaks 11.5 Co–O (2.08 to 2.12 Å) and 7.7 Bi–O (2.25 Å) bonds per nm², besides 7.7 Bi–O (3.01 Å) contacts, for the two new faces together.", "The slab is bare and stoichiometric. A learned potential (PET-OMat) chose its cut and starting positions, from which r²SCAN+U relaxed it, with its middle held.", "The values leave out spin–orbit coupling.", "The remaining notes are on the crystal's structure and ground state.", "In our tests on oxides, the gap in r²SCAN with a U missed measured ones by 0.5 eV on average, and was about as often too wide as too narrow.", "r²SCAN+U can choose the wrong magnetic order, or give one to a crystal that really has none."], "caution": "Some of these results are doubtful; see the notes after them.", "structure": {"cell": {"a": 9.548, "b": 5.445, "c": 9.645, "beta": 107.98}, "sites": [["Bi", "8f", 0.1328, 0.2183, 0.6251], ["Co", "4e", 0, 0.2428, 0.25], ["Mn", "4c", 0.25, 0.25, 0], ["O", "8f", 0.0921, 0.1922, 0.0808], ["O", "8f", 0.1522, 0.0412, 0.8413], ["O", "8f", 0.1617, 0.4628, 0.3879]], "relaxed_in": "r²SCAN+U (U = 2.3 eV on Co and 1.7 eV on Mn)", "starting_structure": "a calculated one from the Materials Project", "slab": {"atoms": 120, "thickness_A": 27.5, "surface_cell": {"a": 5.44, "b": 9.55, "gamma": 90.0}}}, "values": {"surface_energy_J_per_m2": null, "ionisation_energy_eV": null, "electron_affinity_eV": null}, "ground_state": {"method": "r²SCAN+U", "program": "dft", "energy_above_hull_meV_per_atom": 22, "magnetic_order": "ferromagnetic"}, "notes_on_the_results": {"notes": ["More than 3.5 Å below the face, neighbouring atoms move 0.5 Å against each other as the slab relaxes, so it may no longer be a piece of this crystal. So its figures are unreliable, and none is given as a value.", "In the slab's middle, the orbitals that have a U started from the crystal's own filling. Near its faces they went on from a thinner slab's, which had started from that too. The free atoms were slightly shaken. Some or all of the outer Co ions ended in another filling than the crystal's. The outer ions' other fillings weren't searched, and one may lie lower.", "The remaining notes are on the crystal's structure and ground state.", "The crystal's relaxation began in space group C2 with 20 atoms in the primitive cell, and ended within 0.03 Å of the higher symmetry of space group C2/c."], "on_the_method": {"known_error": "None applies, since it gives no value."}}, "run_times": {"this_property": ["The learned potential PET-OMat, first guess at the structure, which DFT may not use (20 atoms): 15 s on 4 vCPUs (AMD EPYC).", "The learned potential PET-OMat, screening and relaxations of candidate slabs, 4 runs (at most 96 atoms): from 73 s (1 face) to 7.5 min (15 faces) on 16 vCPUs (AMD EPYC), summing to 12 min.", "r²SCAN+U relaxation in a fixed cell, 10 runs (spin-polarised): from 40 s (20 atoms, 72 k-points, 5 steps) to 16 min (100 atoms, 15 k-points, cell with vacuum, 9 steps) on 16 vCPUs (AMD EPYC), summing to 52 min.", "r²SCAN+U single point, 2 runs (20 atoms, spin-polarised): 39 s (48 k-points) and 42 s (56 k-points) on 4 vCPUs (AMD EPYC).", "r²SCAN+U single point, 21 runs (spin-polarised): from 11 s (20 atoms, 72 k-points) to 16 min (60 atoms, 100 k-points, cell with vacuum) on 16 vCPUs (AMD EPYC), summing to 78 min.", "r²SCAN+U single point, 3 runs (100 atoms, 60 k-points, spin-polarised, cell with vacuum): 20 to 24 min each on 32 vCPUs (AMD EPYC), summing to 65 min.", "r²SCAN+U single point with band energies, 3 runs (bands at 22 k-points, spin-polarised, cell with vacuum): from 6.5 min (100 atoms, 8 k-points) to 13 min (120 atoms, 12 k-points) on 16 vCPUs (AMD EPYC), summing to 28 min.", "r²SCAN+U single point with band energies (20 atoms, 32 k-points, bands at 1 k-point, spin-polarised): 26 s on 4 vCPUs (AMD EPYC).", "HSE06 single point (20 atoms, 32 k-points, spin-polarised): 47 s on 16 vCPUs (AMD EPYC).", "HSE06 single point, unfinished, 2 runs (60 atoms, 6 k-points, spin-polarised, cell with vacuum): 20 h each on 16 vCPUs (AMD EPYC).", "Together these used 720 vCPU-hours.", "These runs were for 7 cuts of its faces together."]}}